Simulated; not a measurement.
{"formula": "Au4Ga3Sb3", "space_group": "P3m1", "property": "band gap", "method": {"name": "HSE06, without phonons or spin–orbit coupling, but for the values that name the coupling", "program": "dft", "known_error": "In our tests HSE06 closed several narrow gaps, of up to 0.3 eV, and an optical one of 0.75 eV. A zero can also be false where the real crystal has a lower symmetry."}, "values": {"band_gap_eV": 0.0, "band_gap_with_spin_orbit_eV": 0.0}, "structure": {"cell": {"a": 4.406, "c": 13.159}, "sites": [["Au", "1a", 0, 0, 0], ["Au", "1a", 0, 0, 0.228], ["Au", "1b", "1/3", "2/3", 0.486], ["Au", "1b", "1/3", "2/3", 0.7094], ["Ga", "1a", 0, 0, 0.4243], ["Ga", "1a", 0, 0, 0.7761], ["Ga", "1b", "1/3", "2/3", 0.2895], ["Sb", "1b", "1/3", "2/3", 0.9177], ["Sb", "1c", "2/3", "1/3", 0.1247], ["Sb", "1c", "2/3", "1/3", 0.5913]], "relaxed_in": "r²SCAN", "starting_structure": "a calculated one, made by putting other elements into a structure from the Materials Project or the Crystallography Open Database and relaxing it with the learned potential PET-OMat"}, "ground_state": {"method": "r²SCAN", "program": "dft", "energy_above_hull_meV_per_atom": 84, "band_gap_eV": 0.0, "band_gap_with_spin_orbit_eV": 0.0, "magnetic_order": "none"}, "notes_on_the_results": {"notes": ["When HSE06 is made self-consistent with spin–orbit coupling, there is still no gap."]}, "run_times": {"this_property": ["HSE06 single point with band energies (10 atoms, 72 k-points, bands at 4 k-points): 55 s on 16 vCPUs (AMD EPYC).", "r²SCAN+SOC single point with band energies (10 atoms, 144 k-points, with a search for the band edges over many further k-points): 27 s on 16 vCPUs (AMD EPYC).", "HSE06+SOC single point with band energies (10 atoms, 72 k-points, bands at 1 k-point): 3.5 min on 32 vCPUs (AMD EPYC).", "Together these used 2.3 vCPU-hours."]}}